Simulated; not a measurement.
{"formula": "Cs2TeBr6", "space_group": "Fm-3m", "property": "relaxed structure and ground state", "method": {"name": "B3LYP", "program": "dft", "in_general": "The crystal is relaxed with density functional theory in a plane-wave PAW code, using B3LYP, a hybrid functional that was fitted to molecules, with a fifth of exact exchange, with spin. DFT starts from a learned potential's guess (PET-MAD or PET-OMat) where that lies near the starting structure, and from the starting structure too where the guess goes far. A few collinear magnetic orders are tried wherever a moment survives, and the relaxation keeps the starting symmetry unless such an order lowers it. All this is at 0 K, for perfectly ordered crystals, without zero-point energy, spin–orbit coupling, a Hubbard U or long-range dispersion forces. Here r²SCAN relaxes each crystal first and searches its magnetic orders. B3LYP then relaxes it again on a coarser k-mesh, and its energy is corrected to the usual mesh by the change that r²SCAN shows between the two. In HSE06, where we tested it, that leaves an error of about 2 meV per atom in an insulator, and up to 20 in a metal. Where both functionals give a crystal no moments and a gap of over 0.15 eV, and r²SCAN shows that the coarser mesh displaces its structure, that is corrected in the same way."}, "values": {"volume_Å3_per_atom": 42.67, "density_g_per_cm3": 3.77, "formation_energy_eV_per_atom": -1.169, "band_gap_eV": 3.24, "least_direct_gap_eV": 3.4, "magnetic_order": "none"}, "structure": {"cell": {"a": 11.538}, "sites": [["Cs", "8c", 0.25, 0.25, 0.25], ["Te", "4a", 0, 0, 0], ["Br", "24e", 0.2384, 0, 0]], "relaxed_in": "B3LYP", "starting_structure": "a measured one from the Crystallography Open Database", "before_relaxation": {"space_group": "Fm-3m", "cell": {"a": 10.873}, "sites": [["Cs", "8c", 0.25, 0.25, 0.25], ["Te", "4a", 0, 0, 0], ["Br", "24e", 0.2486, 0, 0]]}}, "measured": ["Measured at an unlisted temperature: a = 10.873 Å (Zeitschrift für Naturforschung B 42, 1273, 1987; COD 7222860). The relaxed volume is 19.5% larger. In the measured cell, the relaxed fractional coordinates put every atom within 0.12 Å of its measured place."], "notes_on_the_results": {"notes": ["Relaxed Cs₂TeBr₆: space group Fm-3m, 9 atoms in the primitive cell, 42.67 Å³ per atom, 3.77 g/cm³", "Neighbours: Cs has 12 Br at 4.08 Å [CsBr₁₂ cuboctahedron]. Te has 6 Br at 2.75 Å [TeBr₆ octahedron]. Br has 1 Te at 2.75 Å and 4 Cs at 4.08 Å.", "Formation energy: −1.169 eV per atom, from bcc Cs (space group Im-3m), trigonal Te (space group P3_121) and solid Br₂ (space group Cmce).", "Magnetism: no moments.", "r²SCAN had relaxed the crystal to 37.71 Å³ per atom.", "Band gap (B3LYP): 3.24 eV, indirect, from W to L. The least direct gap is 3.40 eV, at L. On this structure r²SCAN's gap is 2.44 eV, and its least direct gap is 2.60 eV."]}, "run_times": {"this_calculation": ["r²SCAN single point, 3 runs (9 atoms): from 7 s (16 k-points) to 12 s (3×3×3 k-mesh, spin-polarised) on 4 vCPUs (Intel Xeon), summing to 30 s.", "r²SCAN relaxation, 2 runs (9 atoms): 19 s (5×5×5 k-mesh, 2 steps) and 27 s (3×3×3 k-mesh, 4 steps) on 4 vCPUs (Intel Xeon).", "B3LYP relaxation (9 atoms, 16 k-points, 8 steps): 3.5 min on 16 vCPUs (AMD EPYC).", "r²SCAN single point with band energies, 2 runs (9 atoms, 3×3×3 k-mesh): 10 s (bands at 22 k-points) and 18 s (bands at 21 k-points) on 4 vCPUs (Intel Xeon).", "B3LYP single point with band energies (9 atoms, 3×3×3 k-mesh, bands at 2 k-points): 18 s on 16 vCPUs (AMD EPYC).", "Together these used 67 vCPU-minutes."]}}